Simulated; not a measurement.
{"formula": "La4BiPS2", "space_group": "P2/m", "property": "electric field gradients and quadrupole couplings", "method": {"name": "r²SCAN+rVV10", "program": "dft", "known_error": "In our tests on 74 crystals, 83 quadrupole couplings of various elements lay typically 10% from the measured ones, and within 25% four times in five, though small ones can be far off."}, "notes": ["The gradients are for atoms at rest. Vzz is the tensor's principal value of largest size. A coupling is the size of eQVzz/h, for the isotope's tabulated quadrupole moment Q (Stone, IAEA, INDC(NDS)-0833, 2021, and for Bi arXiv:2503.19488). A site's number counts its element's sites in the structure's order. The gradients are calculated with harder PAW data than usual, which can change the gradients at elements other than Bi by about a tenth.", "Spin–orbit coupling is left out, which can move the gradients at and beside Bi. In our tests it moved some heavy elements' by next to nothing, and Bi's in Bi₂Se₃ by over half."], "caution": "Some of these results are doubtful; see the notes after them.", "values": {"sites": {"La1": {"Vzz_1e21_V_per_m2": 1.61, "asymmetry": 0.59, "isotope": "139La", "quadrupole_coupling_size_MHz": 8.01, "highest_NQR_line_MHz": 1.65}, "La2": {"Vzz_1e21_V_per_m2": 1.59, "asymmetry": 0.54, "isotope": "139La", "quadrupole_coupling_size_MHz": 7.93, "highest_NQR_line_MHz": 1.65}, "Bi": {"Vzz_1e21_V_per_m2": -3.55, "asymmetry": 0.75, "Vzz_axis": "at 25° to its shortest bond (to La)", "isotope": "209Bi", "quadrupole_coupling_size_MHz": 36.2, "highest_NQR_line_MHz": 5.75}, "P": {"Vzz_1e21_V_per_m2": 0.46, "asymmetry": 0.06}, "S1": {"Vzz_1e21_V_per_m2": -1.25, "asymmetry": 0.44, "isotope": "33S", "quadrupole_coupling_size_MHz": 2.1, "highest_NQR_line_MHz": 1.08}, "S2": {"Vzz_1e21_V_per_m2": -0.71, "asymmetry": 0.07, "isotope": "33S", "quadrupole_coupling_size_MHz": 1.18, "highest_NQR_line_MHz": 0.592}}}, "structure": {"cell": {"a": 7.414, "b": 4.322, "c": 7.56, "beta": 109.49}, "sites": [["La", "2m", 0.2536, 0, 0.7366], ["La", "2n", 0.2658, 0.5, 0.2714], ["Bi", "1a", 0, 0, 0], ["P", "1f", 0, 0.5, 0.5], ["S", "1e", 0.5, 0.5, 0], ["S", "1g", 0.5, 0, 0.5]], "relaxed_in": "r²SCAN+rVV10", "starting_structure": "a calculated one from the Alexandria database"}, "ground_state": {"method": "r²SCAN+rVV10", "program": "dft", "energy_above_hull_meV_per_atom": 76, "magnetic_order": "none"}, "notes_on_the_results": {"notes": ["At Bi, a coarser mesh of k-points changes the gradient by 8%.", "By Löwdin's projections, Bi's p orbital along the axis of Vzz holds 1.26 electrons, and the two across it 1.26 each on average. These counts move charge from anions to cations, so they compare only between sites with like neighbours, and to about 0.03 electron. In our tests an imbalance of under 0.2 electron followed the gradient poorly.", "At La1, La2, P, S1 and S2, a coarser mesh of k-points may change the gradient by up to a quarter, or by 0.04 × 10²¹ V/m² where it is small."]}, "run_times": {"this_property": ["r²SCAN+rVV10 single point with electric field gradients, 2 runs (8 atoms, 800 eV cutoff): 53 s (864 k-points) and 88 s (1,760 k-points) on 16 vCPUs (AMD EPYC).", "r²SCAN+rVV10 single point (8 atoms, 384 k-points): 14 s on 16 vCPUs (AMD EPYC).", "Together these used 41 vCPU-minutes."]}}